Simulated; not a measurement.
{"formula": "Ni3Te4", "space_group": "C2/m", "property": "Bader charges", "method": {"name": "r²SCAN, with Bader's analysis of the density", "program": "our DFT code", "known_error": "In our tests on over 100 crystals, our DFT code's and VASP's mean charges of an element differed by 0.01 e in the median, and by about 0.3 e at most, in perchlorates, where our DFT code's match a calculation with all the electrons."}, "notes": ["Sites are numbered by element in the order of the structure's list, and are given only where an element's atoms differ by 0.05 e or more.", "A Bader charge is not an oxidation state: in a salt it's usually smaller, and in an alloy it also counts how the atoms share the space.", "Our own script averages the atoms' charges, and gives any maximum of the density on a bond between two like atoms of a non-metal or metalloid to those atoms.", "Electrons between the atoms, as in an electride, count as an atom's unless the density has a maximum there.", "The values leave out spin–orbit coupling."], "structure": {"cell": {"a": 12.648, "b": 3.957, "c": 6.717, "beta": 121.93}, "sites": [["Ni", "2a", 0, 0, 0], ["Ni", "4i", 0.2531, 0, 0.2405], ["Te", "4i", 0.1239, 0, 0.7839], ["Te", "4i", 0.3693, 0, 0.706]], "relaxed_in": "r²SCAN", "starting_structure": "a calculated one from the Materials Project"}, "values": {"mean_charges_e": {"Ni": 0.11, "Te": -0.08}, "charges_of_unlike_sites_e": {"Te1": -0.05, "Te2": -0.11}, "mean_basin_volumes_Å3": {"Ni": 12.4, "Te": 26.4}}, "ground_state": {"method": "r²SCAN", "program": "our DFT code", "energy_above_hull_meV_per_atom": 31, "magnetic_order": "none"}, "notes_on_the_results": {"notes": ["The remaining notes are on the crystal's structure and ground state.", "The crystal lies 31 meV per atom above another structure of this formula, one built by analogy with a form of Ni₃Se₄, in space group Fd-3m."]}, "run_times": {"this_property": ["Our DFT code, r²SCAN single point with Bader charges (7 atoms, 648 k-points): 12 s on 16 vCPUs (AMD EPYC)."]}}